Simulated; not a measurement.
{"formula": "NaBaAgGeS4", "space_group": "I-4", "property": "spin–orbit splittings at the band edges", "method": {"name": "r²SCAN with spin–orbit coupling", "program": "dft", "known_error": "In our tests on 11 semiconductors with no atom heavier than tellurium, r²SCAN's split-off energies were typically 5% under the measured ones (in Carrier and Wei, arXiv:cond-mat/0403409), while its gaps are usually too narrow, and its spin splittings have had only one test against measurement (Sakano et al., arXiv:1205.3005)."}, "notes": ["The bands, and so the gap, were made self-consistent with spin–orbit coupling, with no atom moved.", "Coordinates of k are in the reciprocal axes of the conventional cell.", "The remaining notes are on the crystal's structure and ground state.", "r²SCAN puts Cu's and Ag's filled d levels too high, so such a compound's gap is typically 0.6 to 1.1 eV too narrow, and can close."], "structure": {"cell": {"a": 6.988, "c": 8.002}, "sites": [["Na", "2a", 0, 0, 0], ["Ag", "2b", 0, 0, 0.5], ["Ba", "2c", 0, 0.5, 0.25], ["Ge", "2d", 0, 0.5, 0.75], ["S", "8g", 0.1777, 0.3054, 0.5945]], "relaxed_in": "r²SCAN", "starting_structure": "a calculated one from the Open Quantum Materials Database"}, "values": {"r²SCAN_gap_without_the_coupling_eV": 2.02, "r²SCAN_gap_with_the_coupling_eV": 2.02, "valence_top_at": "zone-boundary point k = (0, 0, 1)", "conduction_bottom_at": "zone-boundary point k = (0, 0, 1)", "valence_spin_splitting_meV": 0, "valence_spin_splitting_coefficient_α_eV_Å": "under 0.05", "conduction_spin_splitting_meV": 0, "conduction_spin_splitting_coefficient_α_eV_Å": "under 0.05"}, "ground_state": {"method": "r²SCAN", "program": "dft", "energy_above_hull_meV_per_atom": 3, "magnetic_order": "none"}, "notes_on_the_results": {"notes": ["Without the coupling, neither edge is a threefold level that lies clear of the other bands, so no split-off energy is given.", "Spins at the valence edge: the band's two branches lie within 1 meV of each other. Near the zone-boundary point k = (0, 0, 1) they have no splitting that is linear in k, or one with a coefficient under 0.05 eV Å. The fit gives about 0.036, which is too small to be resolved here.", "Spins at the conduction edge: the band's two branches lie within 1 meV of each other. Near the zone-boundary point k = (0, 0, 1) they have no splitting that is linear in k, or one with a coefficient under 0.05 eV Å. The fit gives about 0.027, which is too small to be resolved here."]}, "run_times": {"this_property": ["r²SCAN+SOC single point with band energies (8 atoms, 4×4×4 k-mesh, with a search for the band edges over many further k-points): 21 s on 16 vCPUs (Intel Xeon)."]}}